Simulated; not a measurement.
{"title": "A matched pair for the selective deposition of W: WF₆, with no inhibitor, on Ru(0001) and on SiO₂", "precursor": "WF₆ [tungsten hexafluoride]", "co-reactant": "H₂ [hydrogen]", "series": ["Selective deposition: WF₆ [tungsten hexafluoride], with no inhibitor, on two surfaces. The first is each member in turn, and the second is amorphous SiO₂ with 4.1 OH per nm²", "Selective deposition: each precursor, with no inhibitor, on two surfaces. The first is bare Ru(0001), and the second is amorphous SiO₂ with 4.1 OH per nm²"], "method": "Plane-wave PAW DFT, on periodic slabs. Learned potentials quenched any glass and proposed the poses and paths, and r²SCAN+rVV10 refined the lowest, so it gives the structures, bond lengths and charges. The other functionals' energies are single points on those structures, with hybrids only where the slab has a gap. A lower pose or path may exist, and only a few sorts of first reaction were searched.", "known_errors": "Such calculations failed our test of whether they predict a measured selectivity. A kinetic rule, which we fixed beforehand, turned their energies into a call of growth on one surface, on the other, or with no selectivity. It was right for 22 of 50 published cases (44%), where always saying “no selectivity” is right for 25. Of the 25 selective cases it got 6 and had 3 backwards, and it called 9 of the other 25 selective. Where all the functionals agreed it was right for 19 of 38. On 24 further cases it got 11, as does that same guess. This tests the slabs, the energies and that rule together, and says nothing of any one energy's accuracy. The simpler comparisons of rates that are given here weren't tested themselves, and neither they nor the methods' agreement should be read as a forecast of whether or where a film grows. Each surface is one small, ideal patch, which is taken to stay as it is. A rate is that of the most reactive site that was found, however scarce, so a face with few such sites can seem as reactive as one with many. Steps, grain boundaries, dirt, later reactions, the precursor's decomposition in the gas and the growth of nuclei are left out, so a ratio of first steps' rates isn't a film's selectivity. This method's transition states missed our check against measurements: r²SCAN+rVV10 put 18 of 19, mostly of small molecules on silicon and metals, lower against the gas than experiments do, and was off by 0.38 eV on average (76% of their mean size, or 3.7 decades in a rate at 250 °C), and rev-vdW-DF2 by 0.30 eV (59%). A second check judged r²SCAN+rVV10's mean errors by pass marks that we fixed beforehand. Its measurements are mostly of small molecules, and its desorptions mostly of weakly bound ones, near 200 K. The 55 free-energy barriers to desorption from metals were 22% off, mostly too high, which passes, but is no better than guessing one value for all (rev-vdW-DF2 was 30% off, mostly too low, and misses). Without Au and Ag r²SCAN+rVV10's error is 32%, which would miss. The 31 on bare oxides and graphite were 18% off, which passes (rev-vdW-DF2 was 29% off, and misses). The 20 prefactors of desorption were 1.5 decades off, mostly too high, which only just passes, but is no better than guessing one value for all. The 16 free-energy barriers to a first reaction on metals were 26% off, mostly too low, which misses (rev-vdW-DF2 was 26% off, mostly too low, and misses). The 14 free-energy barriers to a layer's decomposition on metals were 51% off, mostly too high, which misses, and is no better than guessing one value for all (rev-vdW-DF2 was 50% off, and misses). The worst was four times too high, in a perfect layer that left its fragments no free site, and 3 more layers gave no value. The 10 chances that a precursor reacts at a collision were 4.2 decades off, too high in 8, which misses, and is no better than guessing one value for all (rev-vdW-DF2 was 4.0 decades off, too high in 8, and misses). About half of those references are our estimates from the dose that saturates a face, whereas the calculation is for its best site. The 12 chances that H₂ or CH₄ reacts at a collision with a metal were 1.6 decades off, too high in 12, which passes (rev-vdW-DF2 was 1.0 decades off, too high in 10, and passes). The 43 full layers' densities were 27% off, which misses. On metals the outcome was right for 42 of 43 molecules that react on heating, and 18 of 27 that leave whole, which misses. Another 5 of its slowest cases hadn't ended. No rate was checked for a precursor of Mo, Ru or Hf, on a native oxide, or for any precursor on a layer. The SiO₂ slab isn't in its lowest form. The values here count from the slab as it was prepared, unless they say otherwise.", "definitions": "Energies are electronic ones, in eV, with no zero-point term. A binding energy, a top and a reaction energy count from the surface and the molecule apart, and are negative where they lie lower. A reaction's top is its highest saddle, or what stands in for one, and its products may lie higher still. Its barrier is that top above the whole molecule's bound state, as it's given. No barrier was searched between that state and the gas or a path's start, so the desorption barrier is taken as the binding's size. A reaction's values are those of the site where its path was followed, and its product may lie lower at another. A table of the fastest reaction's rates takes each method's own fastest at each temperature. A star marks what is bound to the surface, and ·H a molecule or ligand that has taken up a hydrogen.", "rates": {"about": "Rates are by transition-state theory, from each named method's energies on r²SCAN+rVV10's structures, with a value for each temperature. The spread is the range of the methods' logarithms. rev-vdW-DF2 and optB88-vdW are close kin, so their agreement shows little. Gases are ideal, with their translation, rigid rotation, symmetry number and spin. Calculated vibrations are r²SCAN+rVV10's harmonic ones, of the whole molecule and of the surface's light atoms that it engages. A small imaginary one counts as real, and any under 50 cm⁻¹ is raised to that. Estimated vibrations come from a rule of ours, which turns a gas's rigid motions into soft vibrations and is fitted to calculated ones, so their prefactors are only typical ones. On 919 calculated states, most of them outside that fit, it misses the free energy's thermal part by 12% on average (about 13-fold in a rate at 280 °C), and by far more with bulky ligands, so it's shifted to match a like calculated state where there is one. Every site is taken to cover 0.2 nm², to match the calculated one, to ignore its neighbours and to trap each molecule that strikes it while it's empty. Desorption follows from that by detailed balance. “At once” marks a constant over kT/h, about 10¹³ s⁻¹, where this theory fails and no spread is given. A reaction's rate is how fast an unreacted site is converted for good, if that were its only reaction. A product can fall back until its by-product leaves, or until a further step uses it up, which is assumed to take a second. Only the time that a site spends unreacted is counted, so a rate can exceed that step's. An H atom that splits off an arriving molecule on a metal is assumed not to return. The rate includes the wait for a molecule, so it can't exceed the collisions, and methods that all reach that limit may still differ on the barrier. Tunnelling, other conformers and a weakly bound molecule's free gliding are left out, so the spread isn't the whole error. These are single steps on an ideal face, and not rates of growth.", "celsius": [250, 400, 550], "pressures_Pa": {"precursor": 10, "co-reactant": 100}}, "surfaces": {"Ru(0001)": {"is": "bare Ru(0001)", "work_function_eV": {"r²SCAN+rVV10": 5.15}}, "SiO₂": {"is": "amorphous SiO₂ with 4.1 OH per nm²", "note": "This is one patch of 1.5 nm² of one glass, whose sites differ from each other and from other patches'. It has strained small rings, and hollows about 5 Å deep.", "slab's_band_edges_from_the_vacuum_eV": {"r²SCAN+rVV10": {"highest_filled": -8.15, "lowest_empty": -1.93}, "HSE06-D3(BJ)": {"highest_filled": -9.09, "lowest_empty": -1.75}}}}, "precursor_on_the_clean_surfaces": {"Ru(0001)": {"cell": "1.01 nm², 64 atoms before the gas, 3×3 k-points and 570 eV", "whole_molecule": {"held_by": "2 bonds between its W and the face's Ru and 4 bonds between its F and the face's Ru", "shortest_distances_Å": {"its W to the face's Ru": 2.42, "its F to the face's Ru": 2.06}, "its_most_stretched_bond": "W–F, by 16%", "bader_charge_of_the_bound_molecule_e": -1.1, "binding_energy_eV": {"r²SCAN+rVV10": -1.29, "rev-vdW-DF2": -0.62, "optB88-vdW": -0.73, "spread": "0.67 eV (52%)"}, "vibrations": "calculated", "desorption": {"log10_prefactor_per_second_at_400_C": 16.6, "log10_rate_constant_per_second": {"r²SCAN+rVV10": [5.4, 7.9, 9.5], "rev-vdW-DF2": [11.8, 12.9, "at once"], "optB88-vdW": [10.7, 12.1, 12.9], "spread": [6.4, 5.0, null]}}}, "fastest_reaction_by_r²SCAN+rVV10_at_400_C": {"equation": "WF₆ → WF₅* + F*", "doubts": ["Some of these results are doubtful; see the notes after them."], "sort": "scission of its W–F bond", "lengths_at_its_top_Å": {"W–F, parting": 2.39}, "bader_charge_of_the_gas's_atoms_at_its_end_e": -1.52, "barrier_eV": {"r²SCAN+rVV10": 0.03, "rev-vdW-DF2": 0.08, "optB88-vdW": 0.09, "spread": "0.06 eV"}, "top_eV": {"r²SCAN+rVV10": -1.26, "rev-vdW-DF2": -0.54, "optB88-vdW": -0.64, "spread": "0.72 eV (57%)"}, "reaction_energy_eV": {"r²SCAN+rVV10": -1.63, "rev-vdW-DF2": -0.9, "optB88-vdW": -1.0, "spread": "0.73 eV (45%)"}, "vibrations": "calculated", "log10_prefactor_per_second_at_400_C": 12.9, "notes_on_the_results": {"doubts": ["By r²SCAN+rVV10 at 400 °C its product mostly falls back, so its rate rests on the assumed further step, and would be higher if that is quicker, as when its parts move apart on the metal or one of them desorbs.", "One of its bonds parts where no saddle was located, so its saddle is that of another stage.", "Its reaction energy is that of a lower form of the product, to which no way was calculated."]}}, "log10_rate_of_the_fastest_reaction_per_site_per_second": {"r²SCAN+rVV10": [2.5, -0.8, -2.9], "rev-vdW-DF2": [-4.5, -6.3, -7.4], "optB88-vdW": [-3.6, -5.6, -6.8], "spread": [7.0, 5.5, 4.5]}}, "SiO₂": {"cell": "1.45 nm², 101 atoms before the gas, 1×1 k-points and 570 eV", "whole_molecule": {"held_by": "1 hydrogen bond between its F and the face's H", "shortest_distances_Å": {"its F to the face's H": 2.2}, "bader_charge_of_the_bound_molecule_e": -0.03, "binding_energy_eV": {"r²SCAN+rVV10": -0.57, "rev-vdW-DF2": -0.43, "optB88-vdW": -0.65, "HSE06-D3(BJ)": -0.63, "ωB97M-V": -0.55, "spread": "0.22 eV (39%)"}, "vibrations": "calculated", "desorption": {"log10_prefactor_per_second_at_400_C": 15.4, "log10_rate_constant_per_second": {"r²SCAN+rVV10": [11.3, 12.2, 12.8], "rev-vdW-DF2": [12.6, "at once", "at once"], "optB88-vdW": [10.4, 11.6, 12.2], "HSE06-D3(BJ)": [10.6, 11.7, 12.4], "ωB97M-V": [11.5, 12.4, 12.9], "spread": [2.2, null, null]}}}, "fastest_reaction_by_r²SCAN+rVV10_at_400_C": {"equation": "O–H* + WF₆ → O–WF₅* + HF", "sort": "exchange of its F with the face's O–H", "lengths_at_its_top_Å": {"O–H, parting": 1.03, "H–F, forming": 1.39, "W–O, forming": 2.04}, "barrier_eV": {"r²SCAN+rVV10": 0.52, "rev-vdW-DF2": 0.63, "optB88-vdW": 0.76, "HSE06-D3(BJ)": 0.72, "ωB97M-V": 0.64, "spread": "0.24 eV (46%)"}, "top_eV": {"r²SCAN+rVV10": -0.05, "rev-vdW-DF2": 0.2, "optB88-vdW": 0.11, "HSE06-D3(BJ)": 0.09, "ωB97M-V": 0.09, "spread": "0.25 eV"}, "reaction_energy_with_the_by_product_in_the_gas_eV": {"r²SCAN+rVV10": 0.13, "rev-vdW-DF2": 0.19, "optB88-vdW": 0.09, "HSE06-D3(BJ)": 0.04, "ωB97M-V": 0.08, "spread": "0.15 eV (115%)"}, "the_same_with_the_product_settled_to_a_lower_form_which_the_rates_do_not_use_eV": {"r²SCAN+rVV10": 0.02, "rev-vdW-DF2": 0.12, "optB88-vdW": 0.0, "HSE06-D3(BJ)": -0.03, "ωB97M-V": -0.05, "spread": "0.17 eV"}, "desorption_barrier_of_the_by_product_eV": {"r²SCAN+rVV10": 0.49, "rev-vdW-DF2": 0.43, "optB88-vdW": 0.45, "HSE06-D3(BJ)": 0.42, "ωB97M-V": 0.4, "spread": "0.09 eV (18%)"}, "vibrations": "calculated", "log10_prefactor_per_second_at_400_C": 10.5}, "log10_rate_of_the_fastest_reaction_per_site_per_second": {"r²SCAN+rVV10": [-0.7, -0.8, -0.8], "rev-vdW-DF2": [-3.1, -2.6, -2.3], "optB88-vdW": [-2.2, -1.9, -1.8], "HSE06-D3(BJ)": [-2.0, -1.8, -1.7], "ωB97M-V": [-2.1, -1.9, -1.7], "spread": [2.4, 1.8, 1.5]}, "other_reactions": [{"equation": "WF₆ → WF₅* + F*, opening one of the face's Si–O bonds", "r²SCAN+rVV10": {"top_eV": 0.28, "reaction_energy_eV": -1.06}, "notes_on_the_results": {"doubts": ["At 400 °C its product mostly falls back."]}}]}}, "co_reactant_on_the_clean_surface": {"Ru(0001)": {"cell": "1.01 nm², 64 atoms before the gas, 3×3 k-points and 510 eV", "doubts": ["Some of these results are doubtful; see the notes after them."], "whole_molecule": {"held_by": "2 bonds between its H and the face's Ru", "shortest_distances_Å": {"its H to the face's Ru": 1.7}, "its_most_stretched_bond": "H–H, by 28%", "bader_charge_of_the_bound_molecule_e": -0.07, "binding_energy_eV": {"r²SCAN+rVV10": -0.68, "rev-vdW-DF2": -0.51, "optB88-vdW": -0.43, "spread": "0.25 eV (37%)"}, "vibrations": "calculated", "desorption": {"log10_prefactor_per_second_at_400_C": 14.5, "log10_rate_constant_per_second": {"r²SCAN+rVV10": [8.5, 9.9, 10.7], "rev-vdW-DF2": [10.2, 11.2, 11.8], "optB88-vdW": [11.0, 11.8, 12.3], "spread": [2.5, 1.9, 1.6]}}}, "fastest_reaction_by_r²SCAN+rVV10_at_400_C": {"equation": "H₂ → H* + H*", "doubts": ["Some of these results are doubtful; see the notes after them."], "sort": "scission of its H–H bond", "lengths_at_its_top_Å": {"H–H, parting": 1.17}, "bader_charge_of_the_gas's_atoms_at_its_end_e": -0.56, "barrier_eV": {"r²SCAN+rVV10": 0.02, "rev-vdW-DF2": 0.03, "optB88-vdW": 0.04, "spread": "0.02 eV"}, "top_eV": {"r²SCAN+rVV10": -0.66, "rev-vdW-DF2": -0.48, "optB88-vdW": -0.38, "spread": "0.28 eV (42%)"}, "reaction_energy_eV": {"r²SCAN+rVV10": -1.38, "rev-vdW-DF2": -1.17, "optB88-vdW": -1.04, "spread": "0.34 eV (25%)"}, "vibrations": "calculated", "notes_on_the_results": {"doubts": ["By r²SCAN+rVV10 at 400 °C its H could return within a second, so its rate holds only if that H is carried off."]}}, "log10_rate_of_the_fastest_reaction_per_site_per_second": {"r²SCAN+rVV10": [6.2, 6.2, 6.1], "rev-vdW-DF2": [6.2, 6.2, 6.1], "optB88-vdW": [6.2, 6.1, 6.1], "spread": [0.0, 0.1, 0.0]}, "notes_on_the_results": {"doubts": ["The bound molecule has a bond far longer than in the gas (H–H, by 28%), so it's only loosely called whole."]}}}, "co_reactant_on_what_the_precursor_leaves_at_250_C": {"SiO₂": {"the_fragment": "It's the product of O–H* + WF₆ → O–WF₅* + HF. The fragment is taken as given. By r²SCAN+rVV10 at 250 °C and 10 Pa it forms at 10^-0.7 s⁻¹ for each site. An atom that is called the face's may be the fragment's.", "cell": "1.45 nm², 106 atoms before the gas, 1×1 k-points and 570 eV", "whole_molecule": {"held_by": "no bond or hydrogen bond, going by distances", "shortest_distances_Å": {"its H to the face's O": 2.67}, "bader_charge_of_the_bound_molecule_e": 0.0, "binding_energy_eV": {"r²SCAN+rVV10": -0.09, "rev-vdW-DF2": -0.1, "optB88-vdW": -0.14, "HSE06-D3(BJ)": -0.12, "ωB97M-V": -0.11, "spread": "0.05 eV"}, "vibrations": "calculated", "desorption": {"log10_prefactor_per_second_at_400_C": 12.4, "log10_rate_constant_per_second": {"r²SCAN+rVV10": [12.6, 12.6, 12.5], "rev-vdW-DF2": [12.5, 12.5, 12.5], "optB88-vdW": [12.1, 12.2, 12.2], "HSE06-D3(BJ)": [12.3, 12.4, 12.4], "ωB97M-V": [12.4, 12.4, 12.4], "spread": [0.5, 0.4, 0.3]}}}, "fastest_reaction_by_r²SCAN+rVV10_at_400_C": {"equation": "WF₅* + H₂ → WHF₄* + HF", "sort": "transfer of its hydrogen to the fragment's F", "lengths_at_its_top_Å": {"H–H, parting": 1.02, "H–F, forming": 1.14, "W–H, forming": 1.86}, "barrier_eV": {"r²SCAN+rVV10": 1.64, "rev-vdW-DF2": 1.7, "optB88-vdW": 1.8, "HSE06-D3(BJ)": 1.7, "ωB97M-V": 1.76, "spread": "0.16 eV (10%)"}, "top_eV": {"r²SCAN+rVV10": 1.55, "rev-vdW-DF2": 1.6, "optB88-vdW": 1.65, "HSE06-D3(BJ)": 1.58, "ωB97M-V": 1.66, "spread": "0.11 eV (7%)"}, "reaction_energy_with_the_by_product_in_the_gas_eV": {"r²SCAN+rVV10": 1.51, "rev-vdW-DF2": 1.49, "optB88-vdW": 1.54, "HSE06-D3(BJ)": 1.25, "ωB97M-V": 1.25, "spread": "0.29 eV (19%)"}, "the_same_with_the_product_settled_to_a_lower_form_which_the_rates_do_not_use_eV": {"r²SCAN+rVV10": 1.37, "rev-vdW-DF2": 1.41, "optB88-vdW": 1.46, "HSE06-D3(BJ)": 1.16, "ωB97M-V": 1.11, "spread": "0.35 eV (26%)"}, "desorption_barrier_of_the_by_product_eV": {"r²SCAN+rVV10": 0.33, "rev-vdW-DF2": 0.25, "optB88-vdW": 0.26, "HSE06-D3(BJ)": 0.2, "ωB97M-V": 0.22, "spread": "0.13 eV (39%)"}, "vibrations": "calculated", "log10_prefactor_per_second_at_400_C": 9.7}, "log10_rate_of_the_fastest_reaction_per_site_per_second": {"r²SCAN+rVV10": [-12.3, -8.8, -6.6], "rev-vdW-DF2": [-12.8, -9.2, -6.9], "optB88-vdW": [-13.3, -9.6, -7.2], "HSE06-D3(BJ)": [-12.6, -9.0, -6.8], "ωB97M-V": [-13.3, -9.6, -7.3], "spread": [1.0, 0.8, 0.7]}}}, "comparison": {"about": "These are calculated steps on ideal slabs, and no forecast of whether or where a film grows, even where the methods agree. A rule that we built on such steps called 22 of 50 published cases of selective deposition rightly (44%), where always saying “no selectivity” gets 25. What follows comes from the same states as the rates above. The precursor's uptake is how often an empty site gains it for at least a second. Where the bound molecule stays that long, every collision is assumed to count, less any that a calculated saddle before that state turns back. Otherwise it's the collisions times the chance of its likeliest reaction that leaves its central atom there. It has a range where a product can fall back or carry that atom off, or where the whole molecule, if it ignored its neighbours, would fill most sites but leaves within a second, as the further step that uses that state up takes a second or no time. Where r²SCAN+rVV10 has a by-product leave within that second, its calculated exit is the further step, and gives no range.", "log10_of_the_precursor's_uptake_on_Ru(0001)_over_that_on_SiO₂": {"r²SCAN+rVV10": ["3.2 to 4.8", "0.0 to 4.9", "-2.1 to 4.8"], "rev-vdW-DF2": ["-1.4 to 7.0", "-3.7 to 6.0", "-5.1 to 5.1"], "optB88-vdW": ["-1.4 to 6.3", "-3.6 to 5.8", "-5.0 to 5.1"], "spread": [4.6, 3.7, 3.0]}, "at_400_C": "By r²SCAN+rVV10, on Ru(0001) the precursor is taken up by reacting (WF₆ → WF₅* + F*), at about 10^-1 s⁻¹, or at about 10^4 s⁻¹ if that product, which can fall back, is used up at once. On Ru(0001) part of that reaction's way has no calculated top, so the rate may be too high. On SiO₂ the precursor is taken up by reacting (O–H* + WF₆ → O–WF₅* + HF), at about 10^-1 s⁻¹. Its calculated uptake is left undecided between the two by all 3 methods."}}